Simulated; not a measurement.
{"formula": "CaLaPt2Si2", "space_group": "P-3m1", "property": "Bader charges", "method": {"name": "r²SCAN, with Bader's analysis of the density", "program": "our DFT code", "known_error": "In our tests on over 100 crystals, our DFT code's and VASP's mean charges of an element differed by 0.01 e in the median, and by about 0.3 e at most, in perchlorates, where our DFT code's match a calculation with all the electrons."}, "notes": ["A Bader charge is not an oxidation state: in a salt it's usually smaller, and in an alloy it also counts how the atoms share the space.", "Our own script averages the atoms' charges, and gives any maximum of the density on a bond between two like atoms of a non-metal or metalloid to those atoms.", "Electrons between the atoms, as in an electride, count as an atom's unless the density has a maximum there.", "The values leave out spin–orbit coupling."], "values": {"mean_charges_e": {"Ca": 1.46, "La": 1.64, "Pt": -1.92, "Si": 0.37}, "mean_basin_volumes_Å3": {"Ca": 13.6, "La": 21.6, "Pt": 29.7, "Si": 17.8}}, "structure": {"cell": {"a": 4.144, "c": 8.756}, "sites": [["Ca", "1a", 0, 0, 0], ["La", "1b", 0, 0, 0.5], ["Pt", "2d", "1/3", "2/3", 0.2451], ["Si", "2d", "1/3", "2/3", 0.7544]], "relaxed_in": "r²SCAN", "starting_structure": "a calculated one from the Alexandria database"}, "ground_state": {"method": "r²SCAN", "program": "our DFT code", "energy_above_hull_meV_per_atom": 56, "magnetic_order": "none"}, "run_times": {"this_property": ["Our DFT code, r²SCAN single point with Bader charges (6 atoms, 882 k-points): 15 s on 4 vCPUs (AMD EPYC)."]}}